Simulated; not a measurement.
{"formula": "Li(H2SeO3)(HSeO3)", "space_group": "Pc", "property": "relaxed structure and ground state", "method": {"name": "rev-vdW-DF2", "program": "VASP 6.6.1", "in_general": "The crystal is relaxed with density functional theory in VASP, a plane-wave PAW code, using rev-vdW-DF2, a nonlocal van der Waals functional, with spin. DFT starts from a learned potential's guess (PET-MAD or PET-OMat) where that lies near the starting structure, and from the starting structure too where the guess goes far. A few collinear magnetic orders are tried wherever a moment survives, and the relaxation keeps the starting symmetry unless such an order lowers it. All this is at 0 K, for perfectly ordered crystals, without zero-point energy, spin–orbit coupling or a Hubbard U. VASP gives the energies, forces and stresses, and our own optimiser moves the atoms and the cell, with the stress corrected for the finite cutoff."}, "structure": {"cell": {"a": 5.461, "b": 7.893, "c": 7.096, "beta": 122.3}, "sites": [["Li", "2a", 0, 0.2425, 0], ["H", "2a", 0.0135, 0.3924, 0.6087], ["H", "2a", 0.5076, 0.2297, 0.5556], ["H", "2a", 0.9079, 0.1455, 0.3331], ["Se", "2a", 0.3391, 0.1002, 0.7775], ["Se", "2a", 0.613, 0.3949, 0.225], ["O", "2a", 0.0804, 0.0241, 0.5217], ["O", "2a", 0.1831, 0.278, 0.8082], ["O", "2a", 0.4116, 0.2916, 0.3021], ["O", "2a", 0.5915, 0.2029, 0.7185], ["O", "2a", 0.8062, 0.2247, 0.1929], ["O", "2a", 0.9029, 0.4822, 0.4816]], "relaxed_in": "rev-vdW-DF2", "starting_structure": "a measured one, of the deuterated compound, from the Crystallography Open Database", "before_relaxation": {"space_group": "Pc", "cell": {"a": 5.447, "b": 7.903, "c": 7.148, "beta": 122.41}, "sites": [["Li", "2a", 0, 0.2433, 0], ["H", "2a", 0.0133, 0.3876, 0.6077], ["H", "2a", 0.4988, 0.2275, 0.5542], ["H", "2a", 0.9005, 0.1484, 0.3247], ["Se", "2a", 0.3295, 0.1008, 0.7674], ["Se", "2a", 0.6189, 0.3946, 0.2291], ["O", "2a", 0.0779, 0.0248, 0.519], ["O", "2a", 0.1717, 0.2737, 0.7975], ["O", "2a", 0.4168, 0.2912, 0.299], ["O", "2a", 0.5755, 0.2012, 0.7121], ["O", "2a", 0.8042, 0.2299, 0.1921], ["O", "2a", 0.9005, 0.4781, 0.4757]]}}, "values": {"volume_Å3_per_atom": 10.77, "density_g_per_cm3": 3.39, "formation_energy_eV_per_atom": -1.109, "band_gap_eV": 4.21, "least_direct_gap_eV": 4.27, "magnetic_order": "none"}, "measured": ["Measured at an unlisted temperature: a = 5.447 Å, b = 7.903 Å, c = 7.148 Å and β = 122.41° (Liminga and Tellgren, Acta Crystallographica B 38, 1551, 1982; COD 2107041). That crystal had deuterium in place of hydrogen. The relaxed volume is 0.5% smaller. In the measured cell, the relaxed fractional coordinates put every atom within 0.06 Å of its measured place."], "notes_on_the_results": {"notes": ["Relaxed Li(H₂SeO₃)(HSeO₃): space group Pc, 24 atoms in the primitive cell, 10.77 Å³ per atom, 3.39 g/cm³", "Neighbours: Li has 6 O at 2.07 to 2.22 Å [LiO₆ octahedron, angles 85 to 92°]. H1 and H2 have 1 O at 1.01 to 1.05 Å, and face 1 O at 1.51 to 1.66 Å (O–H···O 172 to 174°). H3 has 1 O at 1.05 Å, and faces 1 O at 1.50 Å (O–H···O 172°). Se1 and Se2 have 3 O at 1.68 to 1.83 Å [SeO₃ trigonal pyramid]. O1, O2 and O3 have 1 H at 1.50 to 1.66 Å on another atom, 1 Se at 1.68 to 1.72 Å and 1 Li at 2.09 to 2.16 Å. O4, O5 and O6 have 1 H at 1.01 to 1.05 Å, 1 Se at 1.79 to 1.83 Å and 1 Li at 2.07 to 2.22 Å.", "Formation energy: −1.109 eV per atom, from bcc Li (space group Im-3m), H₂ molecules, trigonal Se (space group P3_121) and O₂ molecules.", "Magnetism: no moments survive from a start with parallel spins.", "Band gap (rev-vdW-DF2): 4.21 eV, indirect, from the zone-boundary point k = (0.5, 0, 0) to the zone-boundary point k = (0.5, 0.5, 0). The least direct gap is 4.27 eV, at the zone-boundary point k = (0.5, 0, 0). Here k is in the reciprocal axes of the conventional cell."]}, "run_times": {"this_calculation": ["The learned potential PET-MAD, first guess at the structure, which DFT may not use (24 atoms): 11 s on 4 vCPUs (Intel Xeon).", "VASP, rev-vdW-DF2 single point, 2 runs (24 atoms): 69 s (80 k-points) and 88 s (20 k-points, spin-polarised, light settings) on 32 vCPUs.", "The learned potential PET-OMat, finite-difference Hessian to precondition DFT's relaxation (24 atoms): 13 s on 4 vCPUs (Intel Xeon).", "VASP, rev-vdW-DF2 relaxation (24 atoms, 20 k-points, 5 steps): 2.7 min on 32 vCPUs (AMD EPYC).", "VASP, rev-vdW-DF2 single point with band energies (24 atoms, 40 k-points, bands at 167 k-points): 3.7 min on 32 vCPUs (Intel Xeon).", "Together these used 4.8 vCPU-hours."]}}